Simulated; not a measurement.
{"formula": "TiPd6Au2", "space_group": "C2/m", "property": "plasma frequency and Fermi velocity", "method": {"name": "r²SCAN", "program": "The DFT code and BoltzTraP2 26.3.1", "known_error": "In our tests on 28 metals, its plasma frequencies missed the measured ones by 13% in the median and were mostly too high, most of all in the magnets Fe and FeSn, at 1.7 and 2.6 times the measured."}, "notes": ["BoltzTraP2 interpolated the bands from 3588 irreducible k-points. The sums over the Fermi surface are at 300 K, without spin–orbit coupling. The plasma frequency is Drude's, unscreened. All electrons are taken to have one mean free path λ, which isn't calculated. Correlations that make electrons heavier are left out."], "caution": "The crystal's structure or ground state is in some doubt; see the notes after the results.", "values": {"plasma_frequency_eV": 3.52, "rms_fermi_velocity_1e5_m_per_s": 4.29, "resistivity_times_mean_free_path_1e-16_ohm_m2": 18.5, "lowest_plasma_frequency_eV": 2.91, "highest_plasma_frequency_eV": 4.31, "resistivity_times_mean_free_path_along_best_axis_1e-16_ohm_m2": 13.5, "resistivity_times_mean_free_path_along_worst_axis_1e-16_ohm_m2": 23.0}, "structure": {"cell": {"a": 8.786, "b": 4.006, "c": 8.288, "beta": 107.99}, "sites": [["Ti", "2a", 0, 0, 0], ["Pd", "4i", 0.0018, 0, 0.3248], ["Pd", "4i", 0.3354, 0, 0.1083], ["Pd", "4i", 0.3367, 0, 0.4455], ["Au", "4i", 0.3314, 0, 0.7774]], "relaxed_in": "r²SCAN", "starting_structure": "a calculated one from the Alexandria database"}, "ground_state": {"method": "r²SCAN", "program": "dft", "energy_above_hull_meV_per_atom": 23, "magnetic_order": "none"}, "notes_on_the_results": {"notes": ["The plasma frequency is 4.31 eV at 18° from c, 3.17 at 18° from the normal to the bc plane and 2.91 along b, with a root mean square of 3.52. On their own k-mesh, these sums have 0.40 states per eV and atom at the Fermi level.", "The resistivity times λ is 13.5 × 10⁻¹⁶ Ω m² at 18° from c, 22.6 at 18° from the normal to the bc plane and 23.0 along b, with a harmonic mean of 18.5.", "The remaining notes are on the crystal's structure and ground state.", "Another structure of this formula, one built by analogy with a form of ZrPd₆Au₂, in space group P4_2/mnm, lies 23 meV per atom below the crystal."]}, "run_times": {"this_property": ["r²SCAN single point with band energies, 11 runs (9 atoms, 320 k-points): from 11 s (bands at 164 k-points) to 57 s (bands at 897 k-points) on 16 vCPUs (Intel Xeon), summing to 5.0 min.", "BoltzTraP2, band interpolation and Boltzmann transport, 3 runs (9 atoms, 6 bands): from 7 s (164 irreducible k-points) to 15 s (1,214 irreducible k-points) on 4 vCPUs (AMD EPYC), summing to 30 s.", "BoltzTraP2, band interpolation and Boltzmann transport (9 atoms, 6 bands, 3,588 irreducible k-points): 31 s on 32 vCPUs (AMD EPYC).", "Together these used 99 vCPU-minutes."]}}